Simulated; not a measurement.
{"formula": "Ag2InBS4", "space_group": "I-4", "property": "surface energy and band edges", "of": {"face": "(1 1 0)", "terminations": ["AgBS2, with S at 1.62 Å beneath it as cut", "S, with AgIn at 0.39 Å beneath it as cut"]}, "method": {"name": "r²SCAN on a slab, with HSE06 for the band edges that are marked so", "program": "dft", "known_error": "In our tests on ten faces, ionisation energies were on average 0.4 eV off in HSE06 and 0.8 in r²SCAN, and up to 1.1 and 1.7 too low (MgO), and seven faces' affinities 0.3 and 0.4 eV off on average, and up to 0.9 and 1.2; the surface energy is untested."}, "notes": ["The cut breaks 4.9 Ag–S (2.52 to 2.62 Å), 2.5 B–S (1.94 Å) and 2.5 In–S (2.48 Å) bonds per nm², for the two new faces together.", "The slab's two sides differ, so its energy and stress are their means, and any pair of numbers is in the order of the terminations.", "The slab is bare and stoichiometric. A learned potential (PET-OMat) chose its cut and starting positions, from which r²SCAN relaxed it, with its middle held. A reconstruction may have been missed.", "The remaining notes are on the crystal's structure and ground state.", "r²SCAN puts Cu's and Ag's filled d levels too high, so such a compound's gap is typically 0.6 to 1.1 eV too narrow, and can close."], "values": {"mean_surface_energy_J_per_m2": 0.38, "ionisation_energy_eV": [5.99, 5.79], "electron_affinity_eV": [4.52, 4.32], "ionisation_energy_hse06_eV": [6.45, 6.24], "electron_affinity_hse06_eV": [4.3, 4.09], "mean_tensile_surface_stress_averaged_over_directions_N_per_m": 0.6, "outer_atoms_move_out_from_slab_middle_A": [{"S": {"least": 0.03, "greatest": 0.34}, "Ag": -0.42, "B": -0.47}, {"S": 0.28}]}, "structure": {"cell": {"a": 5.657, "c": 10.108}, "sites": [["Ag", "2a", 0, 0, 0], ["Ag", "2c", 0, 0.5, 0.25], ["In", "2b", 0, 0, 0.5], ["B", "2d", 0, 0.5, 0.75], ["S", "8g", 0.1993, 0.2954, 0.6437]], "relaxed_in": "r²SCAN", "starting_structure": "a calculated one, made by putting other elements into a structure from the Materials Project or the Crystallography Open Database and relaxing it with the learned potential PET-OMat", "slab": {"atoms": 40, "thickness_A": 20.0, "surface_cell": {"a": 6.45, "b": 6.45, "gamma": 103.3}}}, "ground_state": {"method": "r²SCAN", "program": "dft", "energy_above_hull_meV_per_atom": 23, "magnetic_order": "none"}, "run_times": {"this_property": ["The learned potential PET-OMat, first guess at the structure, which DFT may not use (8 atoms): 9 s on 4 vCPUs (Intel Xeon).", "The learned potential PET-OMat, screening and relaxations of candidate slabs, 3 runs (at most 128 atoms): from 94 s (1 face) to 6.2 min (13 faces) on 16 vCPUs (AMD EPYC), summing to 9.5 min.", "r²SCAN single point, 13 runs: from 17 s (24 atoms, 16 k-points, cell with vacuum) to 10 min (144 atoms, 20 k-points, cell with vacuum) on 16 vCPUs (AMD EPYC), summing to 20 min.", "r²SCAN single point, 6 runs: from 11 s (8 atoms, 80 k-points) to 25 s (16 atoms, 52 k-points) on 4 vCPUs (AMD EPYC), summing to 98 s.", "r²SCAN relaxation in a fixed cell, 6 runs (cell with vacuum): from 18 s (24 atoms, 9 k-points, 5 steps) to 88 s (72 atoms, 6 k-points, 7 steps) on 16 vCPUs (AMD EPYC), summing to 4.1 min.", "r²SCAN single point with band energies, 3 runs (cell with vacuum): from 55 s (40 atoms, 16 k-points, bands at 20 k-points) to 2.8 min (72 atoms, 8 k-points, bands at 22 k-points) on 16 vCPUs (AMD EPYC), summing to 4.8 min.", "r²SCAN single point with band energies, 2 runs (8 atoms, bands at 1 k-point): 8 s (4×4×4 k-mesh) and 9 s (5×5×5 k-mesh) on 4 vCPUs (AMD EPYC).", "HSE06 single point with band energies (8 atoms, 5×5×5 k-mesh, bands at 2 k-points): 23 s on 16 vCPUs (AMD EPYC).", "HSE06 single point, 3 runs (cell with vacuum): from 2.6 min (24 atoms, 4 k-points) to 6.2 min (48 atoms, 3 k-points) on 16 vCPUs (AMD EPYC), summing to 13 min.", "Together these used 14 vCPU-hours.", "These runs were for 4 cuts of its faces together."]}}